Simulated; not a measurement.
{"formula": "NaCdVO4", "space_group": "Cmcm", "property": "phonon spectrum", "method": {"name": "harmonic phonons by finite displacements in r²SCAN", "program": "Our DFT code for the forces and phonopy 4.13 for the interpolation, with our own scripts for the force constants and sums", "known_error": "In our tests of r²SCAN, 11 of 136 crystals with a measured structure had an imaginary mode, and in 7 crystals whose lowest mode was at 20i to 73i cm⁻¹, VASP's lay within 9 cm⁻¹ of it."}, "notes": ["The force constants are from frozen waves at 6 distinct wavevectors, on a superlattice that is at least 11 Å across.", "The LO–TO splitting is from Born charges and ε∞ found by perturbation theory in our DFT code with r²SCAN.", "The optical frequencies at Γ are without the shift of the longitudinal modes.", "The zone's boundary is listed only where a wave doubles the cell.", "The dispersion's lines are in the reciprocal axes of the conventional cell, and run from Γ up to the wave that doubles the primitive cell. A point with * is interpolated, which is least sure for the lowest branches, and can make a real mode imaginary. At ζ = 0 the longitudinal modes have their shift for that direction. A mode with * that lies below the lowest calculated one may be the interpolation's own error.", "A negative frequency is an imaginary one.", "Wavevectors q are in the reciprocal axes of the conventional cell. After ≡ comes the shortest equivalent one.", "The remaining notes are on the crystal's structure and ground state.", "In a chromate or an alkali metal's vanadate, the gap in r²SCAN can be too wide, as four were by 15 to 23% in our tests."], "caution": "Some of these results are doubtful; see the notes after them.", "values": {"has_imaginary_modes": true, "most_imaginary_frequency_cm-1": -13, "most_imaginary_at": "q = (1, 0, 0) ≡ (0, 1, 0)", "highest_frequency_cm-1": 927, "optical_frequencies_at_gamma_cm-1": [23, 33, 37, 88, 109, 113, 132, 139, 149, 152, 183, 185, 185, 191, 205, 215, 220, 226, 236, 308, 320, 321, 348, 354, 363, 376, 397, 399, 400, 452, 465, 791, 793, 808, 809, 831, 838, 855, 870], "highest_longitudinal_frequency_at_gamma_cm-1": 927, "frequencies_at_zone_boundary_cm-1": {"q = (1, 0, 0) ≡ (0, 1, 0)": [-13, 22, 24, 59, 64, 79, 86, 95, 109, 113, 147, 150, 161, 172, 179, 186, 189, 214, 216, 220, 242, 250, 293, 307, 333, 342, 348, 368, 381, 399, 412, 415, 441, 469, 798, 799, 814, 823, 853, 856, 871, 879], "q = (1, 0, 1/2) ≡ (0, 1, 1/2)": [3, 3, 62, 62, 81, 81, 133, 133, 135, 135, 139, 139, 168, 168, 184, 184, 205, 205, 212, 212, 240, 240, 308, 308, 321, 321, 335, 335, 387, 387, 403, 403, 470, 470, 806, 806, 829, 829, 853, 853, 870, 870], "q = (0, 0, 1/2)": [20, 20, 58, 58, 75, 75, 132, 132, 133, 133, 136, 136, 166, 166, 178, 178, 212, 212, 226, 226, 233, 233, 305, 305, 333, 333, 345, 345, 365, 365, 400, 400, 482, 482, 801, 801, 804, 804, 853, 853, 907, 907], "q = (1/2, 1/2, 0)": [37, 38, 40, 45, 64, 71, 112, 120, 123, 132, 149, 156, 172, 174, 177, 188, 194, 205, 206, 232, 233, 237, 313, 318, 330, 342, 352, 365, 378, 392, 400, 405, 453, 462, 809, 811, 811, 816, 818, 853, 859, 892], "q = (1/2, 1/2, 1/2)": [37, 37, 60, 60, 120, 120, 122, 122, 139, 139, 156, 156, 165, 165, 187, 187, 206, 206, 213, 213, 229, 229, 319, 319, 324, 324, 335, 335, 376, 376, 396, 396, 473, 473, 804, 804, 816, 816, 856, 856, 878, 878]}, "dispersion_cm-1": {"(ζ, 0, 0)": {"ζ = 0": [0, 0, 0, 23, 37, 86, 88, 109, 113, 132, 144, 149, 152, 183, 185, 185, 191, 205, 220, 226, 236, 259, 319, 320, 321, 348, 354, 363, 376, 397, 399, 400, 452, 465, 791, 793, 808, 831, 838, 855, 870, 878], "ζ = 1/3*": [-18, 34, 36, 42, 53, 79, 109, 111, 128, 144, 151, 153, 155, 163, 177, 184, 209, 210, 222, 230, 234, 234, 316, 323, 326, 344, 345, 363, 377, 393, 399, 402, 457, 458, 799, 804, 807, 822, 839, 854, 865, 878], "ζ = 1/2*": [-9, 36, 45, 47, 51, 76, 112, 121, 137, 137, 141, 148, 167, 176, 178, 194, 195, 210, 215, 228, 230, 234, 312, 328, 333, 335, 341, 365, 377, 394, 399, 406, 452, 462, 803, 806, 813, 816, 842, 854, 860, 876], "ζ = 1": [-13, 22, 24, 59, 64, 79, 86, 95, 109, 113, 147, 150, 161, 172, 179, 186, 189, 214, 216, 220, 242, 250, 293, 307, 333, 342, 348, 368, 381, 399, 412, 415, 441, 469, 798, 799, 814, 823, 853, 856, 871, 879]}, "(0, ζ, 0)": {"ζ = 0": [0, 0, 0, 23, 33, 37, 88, 109, 113, 132, 139, 149, 173, 183, 185, 185, 191, 205, 215, 220, 226, 274, 308, 320, 321, 348, 354, 363, 376, 399, 400, 408, 452, 481, 791, 793, 808, 809, 831, 855, 855, 923], "ζ = 1/2*": [-23, 25, 28, 45, 57, 67, 90, 104, 120, 124, 146, 155, 155, 159, 164, 189, 201, 206, 216, 230, 233, 259, 301, 308, 340, 343, 345, 366, 382, 398, 408, 409, 446, 474, 795, 795, 812, 827, 829, 853, 860, 909], "ζ = 1": [-13, 22, 24, 59, 64, 79, 86, 95, 109, 113, 147, 150, 161, 172, 179, 186, 189, 214, 216, 220, 242, 250, 293, 307, 333, 342, 348, 368, 381, 399, 412, 415, 441, 469, 798, 799, 814, 823, 853, 856, 871, 879]}, "(0, 0, ζ)": {"ζ = 0": [0, 0, 0, 23, 33, 37, 88, 111, 113, 132, 139, 149, 152, 183, 185, 185, 191, 207, 215, 226, 236, 240, 308, 320, 321, 348, 354, 363, 376, 397, 399, 412, 452, 465, 793, 808, 809, 831, 838, 855, 870, 927], "ζ = 1/4*": [19, 22, 30, 45, 71, 88, 94, 101, 126, 135, 136, 148, 155, 177, 180, 180, 196, 215, 216, 229, 234, 239, 303, 314, 332, 343, 352, 357, 367, 376, 400, 400, 470, 476, 795, 805, 807, 814, 848, 855, 884, 922], "ζ = 1/2": [20, 20, 58, 58, 75, 75, 132, 132, 133, 133, 136, 136, 166, 166, 178, 178, 212, 212, 226, 226, 233, 233, 305, 305, 333, 333, 345, 345, 365, 365, 400, 400, 482, 482, 801, 801, 804, 804, 853, 853, 907, 907]}}, "density_of_states": {"bin_width_cm-1": 50, "percent_of_modes": [6, 8, 12, 13, 13, 0, 13, 8, 3, 5, 0, 0, 0, 0, 0, 2, 9, 8, 1], "percent_imaginary": 0.4}, "mean_frequency_cm-1": null, "zero_point_energy_meV_per_atom": null, "vibrational_entropy_J_per_K_mol_atoms": null, "isochoric_heat_capacity_J_per_K_mol_atoms": null}, "structure": {"cell": {"a": 6.035, "b": 9.282, "c": 6.791}, "sites": [["Na", "4a", 0, 0, 0], ["Cd", "4c", 0, 0.3205, 0.25], ["V", "4c", 0, 0.6402, 0.25], ["O", "8f", 0, 0.2508, 0.5458], ["O", "8g", 0.2263, 0.5294, 0.25]], "relaxed_in": "r²SCAN", "starting_structure": "a calculated one from the Materials Project"}, "ground_state": {"method": "r²SCAN", "program": "our DFT code", "energy_above_hull_meV_per_atom": 63, "magnetic_order": "none"}, "notes_on_the_results": {"notes": ["There are imaginary modes at 1 of the 6 wavevectors that were calculated. The lowest calculated mode is 13i cm⁻¹ at the zone-boundary point q = (1, 0, 0) ≡ (0, 1, 0). It has 88% of its kinetic energy on Cd, and moves the atoms mostly along a. Cd moves furthest. So the crystal would probably distort at 0 K, unless zero-point motion prevents it. Heat can make such a structure stable, which harmonic phonons can't show.", "The sums over the modes don't count as values, since they need every mode to be real. With every imaginary mode, which is 0.4% of all, taken as a real one of the same size, the sums over the zone give a mean frequency of 341 cm⁻¹, a zero-point energy of 63.4 meV per atom, and at 298 K an entropy of 24.8 and a heat capacity of 19.4 J/(K·mol of atoms). The lowest gap in the spectrum runs from 274 to 293 cm⁻¹.", "The remaining notes are on the crystal's structure and ground state.", "The crystal lies 63 meV per atom above another structure of this formula, one from the Materials Project in space group Cmcm too but with its atoms arranged differently."]}, "run_times": {"this_property": ["Our DFT code, r²SCAN single point (14 atoms, 128 k-points): 20 s on 4 vCPUs (AMD EPYC).", "Our DFT code, r²SCAN single point, 63 runs: from 9 s (14 atoms, 128 k-points) to 27 s (28 atoms, 64 k-points) on 16 vCPUs (AMD EPYC), summing to 18 min.", "Our DFT code, r²SCAN DFPT permittivity and Born charges with their ground state (14 atoms, 48 k-points, further k-points of its own for the field's response): 12 s on 16 vCPUs (AMD EPYC).", "phonopy, phonon spectrum and thermal properties from given force constants (14 atoms): 2 s on 4 vCPUs (AMD EPYC).", "phonopy, phonon density of states from given force constants (14 atoms): 2 s on 4 vCPUs (AMD EPYC).", "phonopy, phonon dispersion from given force constants (14 atoms): 1 s on 4 vCPUs (AMD EPYC).", "Together these used 4.9 vCPU-hours."]}}